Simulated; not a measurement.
{"material": "amorphous Be₂Y₂O₅ on 4H-SiC", "family": "amorphous insulators on GaN and silicon carbide", "design": {"channel": "4H-SiC", "host": "Y", "guest": "Be", "share": 0.5, "nitrogen": 0}, "what": "one cell of amorphous Be₂Y₂O₅", "formula": "Be26Y26O65", "method": "Quenched from the melt with the learned potential PET-MAD, which also gave the vibrations, and relaxed with its cell in r²SCAN (our DFT code). The gap with vibrations is from one snapshot, so its difference from the gap at rest is noisy. A gap is at Γ. It passes over one filled level for every 20 anions, and up to as many empty ones that are spread over fewer than ten atoms. The optical permittivity is from r²SCAN in VASP.", "check_against_measurements": {"summary": "Barriers for holes were compared with 18 photoemission values from three groups, mostly of simple oxides on GaN. A change of insulator within one group's values was 0.63 eV off, against 1.03 eV for predicting no change, but among the metal oxides alone it was hardly better than predicting no change. Barriers for electrons failed the same check (1.6 eV off, no better than no change), and oxynitrides, the interface's own dipole and the other properties are unchecked.", "properties": {"barrier for holes": {"bar": "missed, with an error in a change of 0.63 eV, where 0.5 was allowed and predicting no change gives 1.03", "least_change_taken_as_resolved": "0.65 eV"}}, "failed": {"barrier for electrons": "an error in a change of 1.63 eV, against a bar of 0.50 and 1.60 for predicting no change"}}, "known_limit": "Against 12 measured cases on GaN and SiC, ten of this method's conduction edges were within about 0.8 eV, as often high as low. MgO's was about 3 eV too low, and that of an oxide of Al and Ti 1.5 eV too high. So a change in the barrier for electrons between insulators was no better than predicting none.", "caveats": ["By our own rule, a cell is partly crystallised if its cations' strongest Bragg peak is over half a perfect crystal's. Glassy ones have 0.15 to 0.4 of it, and some lie between.", "The hybrid's gaps of these glasses can miss those of real films by about 2 eV either way. Silica's is 9.9 eV against a measured 8.9 (Afanas'ev and Stesmans, 2000), and MgO's barriers on GaN are 2.3 eV for holes and 0.1 for electrons, against a measured 1.2 and 2.8 (Supardan and colleagues, 2019)."], "quench_ps": 14.4, "partly_crystallised": false, "density_g_cm3": 4.324, "optical_permittivity_zz": 3.52, "gap_ev": {"r2scan": 4.615, "hse06": 5.638, "dielectric_dependent_pbe0": 6.694, "dielectric_dependent_pbe0_with_vibrations": 6.424}, "cations": {"Be": {"anions_around": 3.538, "median_bond_angstrom": 1.597}, "Y": {"anions_around": 6.923, "median_bond_angstrom": 2.326}}, "largest_force_left_ev_angstrom": 0.042, "structure_from_learned_potential": {"lattice_angstrom": [[11.099, 0.0, 0.0], [0.0, 11.099, 0.0], [0.0, 0.0, 11.099]], "sites_fractional": [["Be", 0.2488, 0.8537, 0.4416], ["O", 0.0417, 0.2252, 0.8512], ["Be", 0.7166, 0.4762, 0.9356], ["O", 0.687, 0.1898, 0.7824], ["O", 0.0746, 0.8365, 0.04], ["O", 0.1805, 0.4916, 0.8176], ["O", 0.7161, 0.6247, 0.9724], ["Be", 0.767, 0.6035, 0.5096], ["O", 0.0212, 0.2454, 0.3023], ["Be", 0.6036, 0.692, 0.2661], ["O", 0.8963, 0.4424, 0.2364], ["Y", 0.1335, 0.0025, 0.9521], ["O", 0.9787, 0.9797, 0.2585], ["O", 0.453, 0.1546, 0.5175], ["Y", 0.3402, 0.556, 0.3065], ["O", 0.999, 0.4962, 0.4197], ["O", 0.549, 0.5645, 0.2362], ["O", 0.4877, 0.9559, 0.8074], ["O", 0.4178, 0.2076, 0.8132], ["O", 0.8877, 0.6876, 0.4903], ["O", 0.5776, 0.2045, 0.3304], ["O", 0.2548, 0.905, 0.3076], ["O", 0.2466, 0.7127, 0.4434], ["O", 0.0231, 0.6103, 0.9913], ["O", 0.7412, 0.5079, 0.4011], ["Be", 0.0676, 0.2804, 0.9766], ["Y", 0.2395, 0.2932, 0.7848], ["O", 0.2657, 0.2278, 0.3673], ["Be", 0.3158, 0.5448, 0.7803], ["Be", 0.7157, 0.4166, 0.514], ["Y", 0.5619, 0.9928, 0.4104], ["Y", 0.2606, 0.2751, 0.1695], ["Y", 0.4073, 0.8497, 0.1735], ["O", 0.9764, 0.3075, 0.0698], ["Y", 0.1124, 0.7962, 0.2177], ["O", 0.2321, 0.4783, 0.4968], ["Be", 0.1766, 0.6888, 0.7159], ["Y", 0.5136, 0.5428, 0.0346], ["O", 0.8448, 0.3309, 0.4753], ["O", 0.9082, 0.0617, 0.0427], ["Y", 0.9893, 0.5225, 0.7987], ["Be", 0.9606, 0.6271, 0.3951], ["Be", 0.0665, 0.7371, 0.9498], ["O", 0.1176, 0.7569, 0.8208], ["Y", 0.4727, 0.7105, 0.5511], ["O", 0.3113, 0.6738, 0.6998], ["O", 0.1592, 0.4624, 0.2299], ["O", 0.7431, 0.8577, 0.9892], ["Y", 0.3753, 0.0445, 0.6664], ["O", 0.0906, 0.635, 0.6187], ["Be", 0.0009, 0.0627, 0.1454], ["O", 0.6064, 0.4784, 0.8448], ["O", 0.9013, 0.6969, 0.743], ["Be", 0.8703, 0.4404, 0.3791], ["Be", 0.6684, 0.7501, 0.0392], ["Be", 0.1889, 0.6094, 0.5218], ["Y", 0.7564, 0.96, 0.1544], ["Be", 0.3285, 0.2094, 0.4886], ["Be", 0.5818, 0.2173, 0.483], ["O", 0.7507, 0.9586, 0.3709], ["O", 0.3625, 0.5864, 0.914], ["Y", 0.4816, 0.0865, 0.9609], ["Be", 0.8812, 0.3959, 0.594], ["Be", 0.3574, 0.4731, 0.5621], ["O", 0.2738, 0.6903, 0.1627], ["O", 0.6717, 0.094, 0.014], ["Y", 0.5522, 0.3312, 0.7317], ["O", 0.6788, 0.4112, 0.0669], ["O", 0.4341, 0.1941, 0.1252], ["O", 0.99, 0.6518, 0.2629], ["O", 0.5408, 0.001, 0.2095], ["O", 0.6929, 0.1237, 0.5345], ["O", 0.5092, 0.9081, 0.5796], ["O", 0.5371, 0.7404, 0.7474], ["O", 0.2172, 0.0553, 0.7839], ["O", 0.5191, 0.7488, 0.0352], ["Y", 0.8567, 0.5946, 0.1088], ["Y", 0.7984, 0.2516, 0.008], ["O", 0.3703, 0.445, 0.1353], ["Y", 0.1012, 0.3237, 0.4726], ["Y", 0.6487, 0.3838, 0.2607], ["Y", 0.7938, 0.0001, 0.8647], ["O", 0.981, 0.9432, 0.8259], ["O", 0.2318, 0.9569, 0.5329], ["Y", 0.3939, 0.7837, 0.8752], ["Y", 0.1419, 0.068, 0.3448], ["O", 0.8861, 0.134, 0.6928], ["O", 0.7149, 0.7357, 0.1853], ["O", 0.3745, 0.436, 0.6974], ["O", 0.9834, 0.8535, 0.6133], ["O", 0.6746, 0.6958, 0.5577], ["O", 0.4469, 0.5341, 0.4779], ["O", 0.139, 0.099, 0.1316], ["O", 0.2012, 0.3196, 0.9873], ["O", 0.7152, 0.8956, 0.7165], ["Be", 0.519, 0.1412, 0.217], ["Be", 0.9589, 0.2408, 0.7426], ["O", 0.5151, 0.7797, 0.3414], ["O", 0.0225, 0.1196, 0.4905], ["Y", 0.2112, 0.5224, 0.0301], ["O", 0.7867, 0.4954, 0.621], ["Be", 0.9867, 0.8188, 0.7632], ["O", 0.6046, 0.3434, 0.5386], ["Be", 0.7484, 0.1514, 0.6629], ["Be", 0.9717, 0.7099, 0.6068], ["Y", 0.8515, 0.143, 0.3904], ["Be", 0.0342, 0.4997, 0.2738], ["O", 0.8427, 0.4341, 0.8956], ["O", 0.9905, 0.3574, 0.6655], ["O", 0.2397, 0.2231, 0.5964], ["O", 0.3346, 0.9362, 0.0053], ["Be", 0.9361, 0.3029, 0.2042], ["Y", 0.7044, 0.6493, 0.7632], ["O", 0.7984, 0.2341, 0.2158], ["Y", 0.0699, 0.0259, 0.6529], ["Be", 0.572, 0.8823, 0.716], ["Y", 0.7909, 0.861, 0.5414]]}, "structure_after_r2scan": {"lattice_angstrom": [[11.073, -0.131, 0.056], [-0.131, 11.315, 0.004], [0.056, 0.004, 10.993]], "sites_fractional": [["Be", 0.2322, 0.8407, 0.4347], ["O", 0.0464, 0.2253, 0.8492], ["Be", 0.716, 0.4746, 0.9439], ["O", 0.6902, 0.2069, 0.7908], ["O", 0.0899, 0.8225, 0.0463], ["O", 0.18, 0.4834, 0.8173], ["O", 0.7147, 0.6183, 0.9897], ["Be", 0.7659, 0.599, 0.5184], ["O", 0.0551, 0.3249, 0.2871], ["Be", 0.598, 0.6946, 0.2724], ["O", 0.9022, 0.4662, 0.2242], ["Y", 0.1273, 0.9919, 0.9603], ["O", 0.9383, 0.0566, 0.2489], ["O", 0.4471, 0.1504, 0.5153], ["Y", 0.3517, 0.5638, 0.3066], ["O", 0.0102, 0.525, 0.4095], ["O", 0.5542, 0.5661, 0.2377], ["O", 0.4882, 0.9555, 0.8077], ["O", 0.4207, 0.2076, 0.8099], ["O", 0.883, 0.6817, 0.5002], ["O", 0.586, 0.1983, 0.3322], ["O", 0.2423, 0.8916, 0.2975], ["O", 0.2116, 0.7005, 0.4222], ["O", 0.0301, 0.6079, 0.9893], ["O", 0.745, 0.5093, 0.4011], ["Be", 0.0689, 0.2696, 0.9787], ["Y", 0.2418, 0.2901, 0.7865], ["O", 0.2537, 0.201, 0.365], ["Be", 0.3153, 0.5406, 0.777], ["Be", 0.7181, 0.4181, 0.511], ["Y", 0.5632, 0.9939, 0.4195], ["Y", 0.2752, 0.2616, 0.1711], ["Y", 0.416, 0.8545, 0.172], ["O", 0.972, 0.267, 0.0779], ["Y", 0.1419, 0.7382, 0.215], ["O", 0.2246, 0.4674, 0.4896], ["Be", 0.1788, 0.6823, 0.7056], ["Y", 0.513, 0.549, 0.0374], ["O", 0.863, 0.3417, 0.4682], ["O", 0.9184, 0.0557, 0.0207], ["Y", 0.9884, 0.519, 0.8017], ["Be", 0.9528, 0.6494, 0.3869], ["Be", 0.0773, 0.7315, 0.9474], ["O", 0.1251, 0.7522, 0.8153], ["Y", 0.474, 0.7082, 0.559], ["O", 0.3135, 0.6658, 0.6967], ["O", 0.1523, 0.5383, 0.2173], ["O", 0.7671, 0.844, 0.9948], ["Y", 0.3739, 0.0393, 0.6696], ["O", 0.0849, 0.6229, 0.6194], ["Be", 0.9874, 0.1194, 0.1252], ["O", 0.6105, 0.486, 0.8435], ["O", 0.9026, 0.6944, 0.7495], ["Be", 0.8766, 0.4566, 0.3736], ["Be", 0.6703, 0.7527, 0.0464], ["Be", 0.1448, 0.5843, 0.4926], ["Y", 0.7694, 0.9553, 0.1616], ["Be", 0.318, 0.1917, 0.4869], ["Be", 0.5776, 0.2171, 0.4839], ["O", 0.7516, 0.9588, 0.385], ["O", 0.3673, 0.5801, 0.9092], ["Y", 0.4872, 0.0854, 0.9554], ["Be", 0.8812, 0.3951, 0.5963], ["Be", 0.3468, 0.4745, 0.5605], ["O", 0.3186, 0.6842, 0.1397], ["O", 0.6781, 0.0827, 0.0171], ["Y", 0.5547, 0.3404, 0.7291], ["O", 0.6568, 0.3974, 0.0619], ["O", 0.4441, 0.1829, 0.1279], ["O", 0.9544, 0.7178, 0.2705], ["O", 0.5528, 0.9966, 0.218], ["O", 0.6846, 0.132, 0.545], ["O", 0.5095, 0.9039, 0.5832], ["O", 0.5346, 0.7438, 0.7546], ["O", 0.216, 0.0448, 0.7868], ["O", 0.5275, 0.7563, 0.0263], ["Y", 0.8674, 0.6285, 0.1168], ["Y", 0.7849, 0.253, 0.0047], ["O", 0.3677, 0.436, 0.1489], ["Y", 0.0971, 0.3116, 0.4804], ["Y", 0.6425, 0.3855, 0.2611], ["Y", 0.8051, 0.9903, 0.8687], ["O", 0.9877, 0.9346, 0.8215], ["O", 0.2283, 0.9429, 0.5295], ["Y", 0.3896, 0.7814, 0.881], ["Y", 0.1258, 0.0489, 0.3254], ["O", 0.8841, 0.1293, 0.6961], ["O", 0.703, 0.7515, 0.1938], ["O", 0.3715, 0.4317, 0.6943], ["O", 0.9893, 0.846, 0.611], ["O", 0.6722, 0.6871, 0.5675], ["O", 0.4415, 0.5373, 0.4813], ["O", 0.1379, 0.1071, 0.1296], ["O", 0.1987, 0.3188, 0.996], ["O", 0.7165, 0.8897, 0.7192], ["Be", 0.5317, 0.1325, 0.2181], ["Be", 0.9584, 0.2368, 0.7448], ["O", 0.5015, 0.7692, 0.3478], ["O", 0.0176, 0.1218, 0.4768], ["Y", 0.2167, 0.5144, 0.0252], ["O", 0.7851, 0.4879, 0.6239], ["Be", 0.9951, 0.813, 0.7608], ["O", 0.604, 0.3454, 0.5283], ["Be", 0.7459, 0.155, 0.6726], ["Be", 0.971, 0.7028, 0.6107], ["Y", 0.8355, 0.1505, 0.3944], ["Be", 0.0499, 0.4676, 0.2772], ["O", 0.8432, 0.4283, 0.9076], ["O", 0.9864, 0.3537, 0.6689], ["O", 0.2317, 0.2091, 0.5995], ["O", 0.3416, 0.9396, 0.0085], ["Be", 0.9335, 0.3246, 0.2025], ["Y", 0.7023, 0.6601, 0.7777], ["O", 0.8001, 0.2634, 0.2283], ["Y", 0.0732, 0.0228, 0.648], ["Be", 0.5717, 0.881, 0.7187], ["Y", 0.7944, 0.8511, 0.5444]]}, "run_times": ["r²SCAN and HSE06 on the channel's crystal in our DFT code (8 atoms): 8 s on 16 vCPUs (Intel Xeon).", "melt, quench and vibrations of the glass with PET-MAD, 6 runs (117 atoms): 1,626 to 2,444 s each on 4 vCPUs (AMD EPYC).", "r²SCAN relaxation of the glass in our DFT code, 6 runs (117 atoms): 111 to 686 s each on 16 vCPUs (AMD EPYC, Intel Xeon).", "levels of the glass in our DFT code, once with HSE06 and twice with dielectric-dependent PBE0, 6 runs (117 atoms): 167 to 436 s each on 16 vCPUs (AMD EPYC, Intel Xeon).", "melt and quench of the insulator on the channel with PET-MAD, 10 runs (288 atoms): 815 to 1,579 s each on 16 vCPUs (AMD EPYC, Intel Xeon).", "r²SCAN relaxation of the stack in our DFT code, 10 runs (384 atoms): 154 to 683 s each on 16 vCPUs (AMD EPYC, Intel Xeon)."]}